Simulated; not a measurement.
{"material": "amorphous La₀.₇Mg₀.₃O₁.₃₅ on GaN", "family": "amorphous insulators on GaN and silicon carbide", "design": {"channel": "GaN", "host": "La", "guest": "Mg", "share": 0.3, "nitrogen": 0}, "what": "one cell of amorphous La₀.₇Mg₀.₃O₁.₃₅", "formula": "La30Mg13O58", "method": "Quenched from the melt with the learned potential PET-MAD, which also gave the vibrations, and relaxed with its cell in r²SCAN (our DFT code). The gap with vibrations is from one snapshot, so its difference from the gap at rest is noisy. A gap is at Γ. It passes over one filled level for every 20 anions, and up to as many empty ones that are spread over fewer than ten atoms. The optical permittivity is from r²SCAN in VASP.", "check_against_measurements": {"summary": "Barriers for holes were compared with 18 photoemission values from three groups, mostly of simple oxides on GaN. A change of insulator within one group's values was 0.63 eV off, against 1.03 eV for predicting no change, but among the metal oxides alone it was hardly better than predicting no change. Barriers for electrons failed the same check (1.6 eV off, no better than no change), and oxynitrides, the interface's own dipole and the other properties are unchecked.", "properties": {"barrier for holes": {"bar": "missed, with an error in a change of 0.63 eV, where 0.5 was allowed and predicting no change gives 1.03", "least_change_taken_as_resolved": "0.65 eV"}}, "failed": {"barrier for electrons": "an error in a change of 1.63 eV, against a bar of 0.50 and 1.60 for predicting no change"}}, "known_limit": "Against 12 measured cases on GaN and SiC, ten of this method's conduction edges were within about 0.8 eV, as often high as low. MgO's was about 3 eV too low, and that of an oxide of Al and Ti 1.5 eV too high. So a change in the barrier for electrons between insulators was no better than predicting none.", "caveats": ["By our own rule, a cell is partly crystallised if its cations' strongest Bragg peak is over half a perfect crystal's. Glassy ones have 0.15 to 0.4 of it, and some lie between.", "The hybrid's gaps of these glasses can miss those of real films by about 2 eV either way. Silica's is 9.9 eV against a measured 8.9 (Afanas'ev and Stesmans, 2000), and MgO's barriers on GaN are 2.3 eV for holes and 0.1 for electrons, against a measured 1.2 and 2.8 (Supardan and colleagues, 2019)."], "quench_ps": 14.4, "partly_crystallised": false, "density_g_cm3": 5.416, "optical_permittivity_zz": 3.874, "gap_ev": {"r2scan": 3.805, "hse06": 4.785, "dielectric_dependent_pbe0": 5.587, "dielectric_dependent_pbe0_with_vibrations": 5.222}, "cations": {"La": {"anions_around": 6.133, "median_bond_angstrom": 2.448}, "Mg": {"anions_around": 4.154, "median_bond_angstrom": 1.981}}, "largest_force_left_ev_angstrom": 0.027, "structure_from_learned_potential": {"lattice_angstrom": [[11.785, 0.0, 0.0], [0.0, 11.785, 0.0], [0.0, 0.0, 11.785]], "sites_fractional": [["O", 0.3635, 0.6154, 0.1242], ["La", 0.6774, 0.3659, 0.2412], ["La", 0.6806, 0.675, 0.3828], ["La", 0.9144, 0.8918, 0.3919], ["O", 0.4802, 0.3685, 0.1998], ["O", 0.9976, 0.9753, 0.9934], ["Mg", 0.8879, 0.1734, 0.2818], ["La", 0.0827, 0.6195, 0.8724], ["La", 0.4586, 0.8691, 0.4899], ["Mg", 0.8569, 0.9837, 0.0746], ["O", 0.2922, 0.9661, 0.5389], ["O", 0.0563, 0.1591, 0.2554], ["La", 0.2994, 0.6079, 0.6185], ["La", 0.607, 0.6533, 0.7289], ["O", 0.8309, 0.0776, 0.6746], ["O", 0.1521, 0.7152, 0.5239], ["O", 0.5519, 0.106, 0.0915], ["O", 0.3045, 0.1854, 0.1022], ["La", 0.6536, 0.9962, 0.2436], ["O", 0.2852, 0.7415, 0.7743], ["La", 0.1188, 0.1143, 0.0699], ["La", 0.2588, 0.8964, 0.9002], ["O", 0.0352, 0.8013, 0.8075], ["O", 0.6771, 0.8823, 0.4505], ["O", 0.6514, 0.1875, 0.8553], ["Mg", 0.8754, 0.3589, 0.49], ["O", 0.0523, 0.0107, 0.5013], ["Mg", 0.1932, 0.5954, 0.1345], ["O", 0.0075, 0.259, 0.5251], ["La", 0.5735, 0.414, 0.5715], ["O", 0.5978, 0.7893, 0.2054], ["O", 0.8753, 0.6892, 0.3841], ["La", 0.9647, 0.6259, 0.5627], ["O", 0.4532, 0.9815, 0.3073], ["Mg", 0.6987, 0.1579, 0.0187], ["O", 0.7461, 0.9745, 0.9575], ["O", 0.3676, 0.4629, 0.4898], ["La", 0.0649, 0.8279, 0.1268], ["O", 0.4423, 0.5111, 0.7435], ["Mg", 0.7503, 0.826, 0.5964], ["O", 0.4841, 0.2401, 0.5613], ["Mg", 0.8289, 0.4636, 0.7614], ["La", 0.8884, 0.9307, 0.8073], ["O", 0.8893, 0.3148, 0.8131], ["Mg", 0.4266, 0.1574, 0.9886], ["O", 0.5916, 0.5984, 0.9448], ["La", 0.9231, 0.3807, 0.9972], ["O", 0.1013, 0.8806, 0.3142], ["O", 0.736, 0.2834, 0.5713], ["La", 0.6514, 0.1142, 0.5221], ["O", 0.7079, 0.8329, 0.7582], ["O", 0.6029, 0.4915, 0.3878], ["La", 0.9448, 0.5547, 0.2563], ["O", 0.3983, 0.0492, 0.8679], ["O", 0.4537, 0.828, 0.9674], ["O", 0.2305, 0.9428, 0.1053], ["O", 0.7262, 0.3309, 0.0476], ["O", 0.2502, 0.4935, 0.8953], ["O", 0.0147, 0.4884, 0.4227], ["La", 0.1106, 0.3323, 0.3538], ["O", 0.1025, 0.6699, 0.2449], ["O", 0.1855, 0.0169, 0.7627], ["O", 0.7477, 0.5745, 0.1963], ["O", 0.2637, 0.2982, 0.677], ["O", 0.3496, 0.7397, 0.3476], ["La", 0.5818, 0.9733, 0.8454], ["La", 0.1955, 0.0368, 0.3794], ["La", 0.0617, 0.3428, 0.6963], ["Mg", 0.1838, 0.7413, 0.367], ["O", 0.9039, 0.4548, 0.6216], ["La", 0.2575, 0.373, 0.0489], ["Mg", 0.9307, 0.1124, 0.5434], ["O", 0.4861, 0.6986, 0.5784], ["La", 0.6997, 0.7058, 0.0663], ["O", 0.0575, 0.5107, 0.0709], ["La", 0.4032, 0.5248, 0.3024], ["O", 0.4111, 0.3101, 0.9179], ["O", 0.7327, 0.6574, 0.5791], ["La", 0.1233, 0.8789, 0.637], ["Mg", 0.3365, 0.3093, 0.5277], ["O", 0.8554, 0.8592, 0.1814], ["La", 0.349, 0.1034, 0.6847], ["O", 0.1161, 0.5317, 0.6911], ["O", 0.833, 0.0766, 0.4068], ["O", 0.5237, 0.9986, 0.6446], ["O", 0.6694, 0.4581, 0.7457], ["O", 0.871, 0.34, 0.3125], ["O", 0.9148, 0.8395, 0.5921], ["La", 0.4297, 0.1873, 0.2611], ["O", 0.6166, 0.1789, 0.3307], ["O", 0.8912, 0.5452, 0.8891], ["O", 0.2271, 0.4466, 0.2357], ["La", 0.5933, 0.3895, 0.9122], ["La", 0.3896, 0.6388, 0.9268], ["La", 0.3974, 0.8292, 0.1708], ["O", 0.8028, 0.1176, 0.1501], ["O", 0.2731, 0.224, 0.4026], ["Mg", 0.7734, 0.2197, 0.7415], ["O", 0.0954, 0.2797, 0.9758], ["O", 0.1907, 0.7218, 0.0118], ["Mg", 0.3371, 0.3923, 0.7933]]}, "structure_after_r2scan": {"lattice_angstrom": [[11.672, -0.037, -0.107], [-0.037, 12.08, 0.203], [-0.107, 0.203, 11.77]], "sites_fractional": [["O", 0.367, 0.6214, 0.1292], ["La", 0.6737, 0.3835, 0.2413], ["La", 0.6787, 0.6786, 0.3775], ["La", 0.9204, 0.8941, 0.3881], ["O", 0.4705, 0.3729, 0.1965], ["O", 0.9883, 0.9818, 0.9871], ["Mg", 0.8781, 0.1714, 0.2758], ["La", 0.0859, 0.6196, 0.8679], ["La", 0.4619, 0.8736, 0.4948], ["Mg", 0.8477, 0.9738, 0.0704], ["O", 0.2949, 0.9681, 0.5396], ["O", 0.0496, 0.1583, 0.2543], ["La", 0.3036, 0.6107, 0.6163], ["La", 0.6141, 0.6511, 0.7272], ["O", 0.8402, 0.0726, 0.6742], ["O", 0.1506, 0.7177, 0.5232], ["O", 0.5493, 0.1098, 0.0988], ["O", 0.3025, 0.1807, 0.1056], ["La", 0.6518, 0.9987, 0.2544], ["O", 0.2871, 0.7414, 0.7734], ["La", 0.1109, 0.1158, 0.0704], ["La", 0.2546, 0.8962, 0.8965], ["O", 0.0422, 0.8053, 0.8152], ["O", 0.6755, 0.8801, 0.4479], ["O", 0.6774, 0.1485, 0.8676], ["Mg", 0.8741, 0.356, 0.484], ["O", 0.0544, 0.0104, 0.4973], ["Mg", 0.1897, 0.5965, 0.1311], ["O", 0.0074, 0.2571, 0.5219], ["La", 0.5717, 0.4114, 0.573], ["O", 0.593, 0.803, 0.2172], ["O", 0.8768, 0.6952, 0.3837], ["La", 0.9634, 0.6214, 0.5571], ["O", 0.4473, 0.9871, 0.3134], ["Mg", 0.6915, 0.1745, 0.0323], ["O", 0.7452, 0.8978, 0.9685], ["O", 0.3657, 0.4648, 0.4944], ["La", 0.0655, 0.8299, 0.1209], ["O", 0.4399, 0.5109, 0.749], ["Mg", 0.754, 0.8205, 0.5898], ["O", 0.4819, 0.2427, 0.5595], ["Mg", 0.8283, 0.4476, 0.7493], ["La", 0.8871, 0.9184, 0.8058], ["O", 0.8961, 0.3073, 0.8136], ["Mg", 0.4224, 0.1501, 0.9906], ["O", 0.5919, 0.5987, 0.9386], ["La", 0.9238, 0.39, 0.9941], ["O", 0.1116, 0.8866, 0.3084], ["O", 0.7361, 0.2819, 0.5787], ["La", 0.6536, 0.1209, 0.5258], ["O", 0.7024, 0.8309, 0.746], ["O", 0.599, 0.494, 0.39], ["La", 0.9412, 0.5715, 0.2506], ["O", 0.4027, 0.0436, 0.87], ["O", 0.4763, 0.8179, 0.9818], ["O", 0.229, 0.9446, 0.0905], ["O", 0.7221, 0.3374, 0.048], ["O", 0.2549, 0.4924, 0.909], ["O", 0.0058, 0.485, 0.4129], ["La", 0.0991, 0.3314, 0.3446], ["O", 0.1101, 0.6769, 0.2432], ["O", 0.1859, 0.0146, 0.7574], ["O", 0.7388, 0.5837, 0.2005], ["O", 0.264, 0.2963, 0.6809], ["O", 0.3553, 0.7379, 0.353], ["La", 0.5885, 0.9691, 0.8473], ["La", 0.1981, 0.0433, 0.3779], ["La", 0.0621, 0.3435, 0.691], ["Mg", 0.1872, 0.747, 0.3669], ["O", 0.9051, 0.4492, 0.6119], ["La", 0.2743, 0.3695, 0.0618], ["Mg", 0.9349, 0.1101, 0.5393], ["O", 0.4875, 0.7024, 0.5831], ["La", 0.6741, 0.7313, 0.059], ["O", 0.0375, 0.5347, 0.0684], ["La", 0.3973, 0.5281, 0.3058], ["O", 0.4152, 0.3037, 0.9168], ["O", 0.7391, 0.6543, 0.5769], ["La", 0.125, 0.8771, 0.6329], ["Mg", 0.3308, 0.312, 0.5277], ["O", 0.8705, 0.8642, 0.1921], ["La", 0.3501, 0.1037, 0.6845], ["O", 0.1252, 0.5272, 0.6899], ["O", 0.8291, 0.074, 0.4048], ["O", 0.526, 0.006, 0.6452], ["O", 0.6671, 0.4525, 0.7481], ["O", 0.8634, 0.3335, 0.307], ["O", 0.9199, 0.8343, 0.5936], ["La", 0.4322, 0.1896, 0.266], ["O", 0.6191, 0.1868, 0.3311], ["O", 0.9039, 0.5354, 0.8615], ["O", 0.2205, 0.4517, 0.2327], ["La", 0.5852, 0.4059, 0.9155], ["La", 0.3878, 0.6444, 0.9285], ["La", 0.3932, 0.8298, 0.1757], ["O", 0.7993, 0.1057, 0.143], ["O", 0.2683, 0.2309, 0.4004], ["Mg", 0.7862, 0.2032, 0.7516], ["O", 0.0954, 0.2916, 0.0019], ["O", 0.1951, 0.7229, 0.0094], ["Mg", 0.3311, 0.3939, 0.7973]]}, "run_times": ["r²SCAN and HSE06 on the channel's crystal in our DFT code (4 atoms): 11 s on 16 vCPUs (Intel Xeon).", "melt, quench and vibrations of the glass with PET-MAD, 6 runs (101 atoms): 1,826 to 1,907 s each on 4 vCPUs (AMD EPYC).", "r²SCAN relaxation of the glass in our DFT code, 6 runs (101 atoms): 114 to 884 s each on 16 vCPUs (AMD EPYC, Intel Xeon).", "levels of the glass in our DFT code, once with HSE06 and twice with dielectric-dependent PBE0, 6 runs (101 atoms): 288 to 979 s each on 16 vCPUs (AMD EPYC, Intel Xeon).", "melt and quench of the insulator on the channel with PET-MAD, 10 runs (278 atoms): 1,126 to 1,823 s each on 16 vCPUs (AMD EPYC, Intel Xeon).", "r²SCAN relaxation of the stack in our DFT code, 10 runs (368 atoms): 486 to 1,541 s each on 16 vCPUs (Intel Xeon)."]}